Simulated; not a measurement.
{"formula": "IrSbSe", "space_group": "P2_13", "property": "point defect", "of": {"defect": "F on Se's site"}, "method": {"name": "HSE06 supercell at one k-point, with the atoms held where r²SCAN left them after a search in PBEsol, and corrected for its size", "program": "VASP 6.6.1, with our DFT code for the band gap and the permittivities, and pydefect 0.10.1 for the correction", "known_error": "Twenty donors' levels were 0.13 eV from measured ones on average, but the eight deeper than 0.1 eV were 0.3 off and the worst 1.2."}, "notes": ["Charges from +1 to −1 were calculated, in a supercell of 48 atoms whose images lie 10.8 Å apart. There, at one mean-value k-point, away from Γ, VASP relaxed eight defect structures with PBEsol, and then, with r²SCAN, the best at each charge that the defect held. A relaxation stops, often at its first step in the second functional, once it is predicted to gain under 4 meV more in the first or 8 meV in the second, and that gain is counted. One that runs out of steps may have up to 50 meV left. The size correction (after Kumagai and Oba) uses a static permittivity of 20.", "Only the nearest neighbours are listed, so longer bonds may be left out.", "The remaining notes are on the crystal's structure and ground state.", "The gap in r²SCAN is typically 20 to 30% too narrow, by our tests."], "caution": "Some of these results are doubtful; see the notes after them.", "structure": {"cell": {"a": 6.229}, "sites": [["Ir", "4a", 0.254, 0.254, 0.254], ["Sb", "4a", 0.626, 0.626, 0.626], ["Se", "4a", 0.8703, 0.8703, 0.8703]], "relaxed_in": "r²SCAN", "starting_structure": "a calculated one from the Materials Project"}, "values": {"host_band_gap_eV": 1.91}, "ground_state": {"method": "r²SCAN", "program": "our DFT code", "energy_above_hull_meV_per_atom": 0, "magnetic_order": "none"}, "notes_on_the_results": {"notes": ["VASP then ran HSE06 on three of the defect's structures and on the perfect cell, with the atoms held. Those are the states that were stable in r²SCAN or might become so, and the hybrid hasn't tested any other charge. The valence-band top is the perfect cell's highest level, moved by r²SCAN's step from its k-point to the true top, and the gap of 1.9 eV is HSE06's by our DFT code. These values leave out spin–orbit coupling, which narrows the ground state's gap by 0.07 eV.", "A carrier is widely spread in the hybrid. In so small a cell its exchange with itself and the size correction then make its level too deep, so that isn't settled.", "As the Fermi level rises through the gap, the defect's charge seems to go from +1 to 0, then −1. (+1/0) isn't settled, and came out 1.36 eV above the valence-band top and 0.54 eV below the conduction-band bottom. (0/−1) isn't settled, and came out 1.60 eV above the valence-band top and 0.30 eV below the conduction-band bottom.", "Counting from the valence-band top, the study from r²SCAN's energies, in the same gap, has (+1/0) at 1.46 eV; (0/−1) at 1.66 eV.", "At a charge of +1, it has 1 Sb at 2.12 Å and 1 Ir at 2.72 Å, where Se had 3 Ir at 2.57 Å and 1 Sb at 2.64 Å (of which 2 Ir are now 2.79 to 2.83 Å away), and lies 0.4 Å off the site. At a charge of 0, with one unpaired electron and 33% of the atoms' spin on two Ir, it has 1 Sb at 2.08 Å and 1 Ir at 2.71 Å, where Se had 3 Ir at 2.57 Å and 1 Sb at 2.64 Å (of which 2 Ir are now 2.81 to 2.86 Å away), and lies 0.5 Å off the site. At a charge of −1, it has 1 Sb at 2.08 Å and 1 Ir at 2.69 Å, where Se had 3 Ir at 2.57 Å and 1 Sb at 2.64 Å (of which 2 Ir are now 2.81 to 2.89 Å away), and lies 0.5 Å off the site.", "At a charge of 0 and −1 a carrier has a wide orbital, which in so small a cell gains up to 0.14 eV too much by exchange with itself, so it may be bound that much less.", "This method has missed carriers that trap themselves on low-spin Co in its oxides, so it may miss one on Ir here, and a level near a band edge may in truth be deeper. At a charge of −1 the extra electrons spread widely from each of the search's usual starting structures that settled in PBEsol, whose conduction band lies too low. A DX centre isn't ruled out.", "Another form of this crystal is 2 meV per atom lower, so this one may be unstable to a distortion that this supercell can't hold."]}, "run_times": {"this_property": ["Our DFT code, r²SCAN single point (12 atoms, 54 k-points): 10 s on 4 vCPUs (AMD EPYC).", "Our DFT code, HSE06 single point with band energies (12 atoms, 54 k-points, bands at 4 k-points): 95 s on 16 vCPUs (AMD EPYC).", "Our DFT code, r²SCAN single point with band energies (12 atoms, 5×5×5 k-mesh, bands at 4 k-points): 13 s on 4 vCPUs (AMD EPYC).", "Our DFT code, r²SCAN DFPT Γ-point phonons, permittivity and Born charges with their ground state (12 atoms, 54 k-points, further k-points of its own for the field's response): 41 s on 16 vCPUs (AMD EPYC).", "pydefect, finite-size charge corrections, 10 runs: 2 to 3 s each on 4 vCPUs, summing to 25 s.", "Its runs, timed or not, include those on the perfect crystal, and the semilocal search for the defect's structures."]}}